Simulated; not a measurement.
{"formula": "ZnFeO3", "space_group": "P-1", "property": "altermagnetism and spin splitting", "method": {"name": "r²SCAN+U (U = 2.5 eV on Fe)", "program": "dft", "known_error": "Its classing of a given order agreed with a second analysis for all 137 antiferromagnets in our tests, so it is as sure as the calculated order and structure."}, "notes": ["These values belong to the calculated collinear order, which may well not be the real one, and another order would have others.", "The remaining notes are on the crystal's structure and ground state.", "In our tests on oxides, the gap in r²SCAN with a U missed measured ones by 0.5 eV on average, and was about as often too wide as too narrow.", "r²SCAN+U can choose the wrong magnetic order, or give one to a crystal that really has none."], "caution": "The crystal's structure or ground state is in some doubt; see the notes after the results.", "structure": {"cell": {"a": 4.947, "b": 5.004, "c": 5.323, "alpha": 62.48, "beta": 65.92, "gamma": 62.9}, "sites": [["Zn", "2i", 0.1352, 0.1344, 0.0901], ["Fe", "2i", 0.3463, 0.3406, 0.4625], ["O", "2i", 0.0814, 0.4452, 0.2506], ["O", "2i", 0.2653, 0.9627, 0.7319], ["O", "2i", 0.449, 0.7161, 0.2697]], "relaxed_in": "r²SCAN+U (U = 2.5 eV on Fe)", "starting_structure": "a calculated one from the Materials Project"}, "values": {"is_altermagnet": false, "largest_spin_moment_within_a_sphere_μB": 3.29}, "ground_state": {"method": "r²SCAN+U", "program": "dft", "energy_above_hull_meV_per_atom": 107, "magnetic_order": "antiferromagnetic", "kind_of_order_is_decided_in_this_method": false}, "notes_on_the_results": {"notes": ["In the calculated order, spins are opposed in all of the Fe–Fe pairs at 2.88 Å and in all at 2.93 Å. The real crystal's pattern can be another.", "It isn't an altermagnet, since an inversion takes one spin's atoms to the other's, which makes the two spins' bands the same at every k-point. None of the orders that were searched is one.", "The remaining notes are on the crystal's structure and ground state.", "The crystal's relaxation began in space group R-3 with 10 atoms in the primitive cell, and didn't keep that symmetry.", "The magnetic order is undecided, since the states that were compared may fill their orbitals differently.", "Against the structure on which the magnetic orders were first compared, the lowest one's relaxation strains the crystal by up to 4.7% and shifts atoms by up to 0.10 Å."]}}